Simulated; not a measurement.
{"formula": "TaBe3", "space_group": "R-3m", "property": "phonon spectrum", "method": {"name": "harmonic phonons by finite displacements in r²SCAN", "program": "The DFT code for the forces and phonopy 4.13 for the interpolation, with our own scripts for the force constants and sums", "known_error": "In our tests on crystals that r²SCAN makes metals without moments, the entropy at 298 K was typically 2% from the measured one and at worst 13% too low (13 crystals), the highest optical frequency at Γ, without any longitudinal shift, typically 4% and at worst 14% (14), and the zone's boundary wasn't tested."}, "notes": ["The force constants are from frozen waves at 8 distinct wavevectors, on a superlattice that is at least 17 Å across.", "The electrons are smeared by 0.15 eV, which weakens any anomaly that comes from the Fermi surface.", "The sums over the modes are given whether or not the crystal survives to each temperature, and leave out anharmonicity, thermal expansion and the electrons' part.", "The k-points can move a metal's low modes far: in our tests a denser mesh raised one by half in one metal, and made a large imaginary one real in another.", "An instability that the Fermi surface causes between the calculated wavevectors could be missed, as could a weak one to a uniform strain.", "The Debye temperature is that of a Debye spectrum with the same mean frequency, and can lie far from the usual one, which rests on the sound waves.", "The dispersion's lines are in the reciprocal axes of the conventional cell, and run from Γ up to the wave that doubles the primitive cell. A point with * is interpolated, which is least sure for the lowest branches, and can make a real mode imaginary.", "Wavevectors q are in the reciprocal axes of the conventional cell.", "The values leave out spin–orbit coupling."], "values": {"has_imaginary_modes": false, "highest_frequency_cm-1": 735, "optical_frequencies_at_gamma_cm-1": [132, 132, 165, 171, 171, 180, 305, 352, 352, 358, 358, 452, 452, 481, 482, 484, 484, 512, 523, 523, 532, 532, 562, 562, 568, 568, 613, 613, 616, 616, 655, 721, 725], "frequencies_at_zone_boundary_cm-1": {"q = (0, 0, 3/2)": [86, 86, 104, 104, 120, 131, 175, 175, 182, 338, 340, 340, 369, 369, 425, 425, 425, 480, 488, 518, 518, 520, 520, 523, 547, 547, 572, 572, 601, 601, 601, 625, 625, 634, 711, 735], "q = (1/2, 0, 1/2)": [108, 116, 133, 146, 152, 166, 173, 178, 178, 344, 364, 366, 369, 404, 434, 454, 469, 474, 484, 498, 499, 504, 510, 521, 527, 528, 558, 584, 585, 602, 603, 605, 614, 661, 704, 716], "q = (0, 1/2, 1)": [117, 121, 130, 132, 151, 168, 173, 175, 180, 349, 371, 372, 384, 384, 413, 447, 470, 483, 492, 495, 496, 504, 505, 530, 541, 546, 547, 555, 581, 586, 600, 620, 637, 654, 707, 717]}, "dispersion_cm-1": {"(ζ, 0, 0)": {"ζ = 0": [0, 0, 0, 132, 132, 165, 171, 171, 180, 305, 352, 352, 358, 358, 452, 452, 481, 482, 484, 484, 512, 523, 523, 532, 532, 562, 562, 568, 568, 613, 613, 616, 616, 655, 721, 725], "ζ = 3/4": [95, 96, 120, 127, 132, 145, 173, 174, 187, 339, 351, 363, 372, 378, 438, 440, 478, 485, 486, 490, 500, 506, 513, 519, 538, 546, 560, 565, 590, 595, 609, 618, 622, 651, 711, 722], "ζ = 3/2": [117, 121, 130, 132, 151, 168, 173, 175, 180, 349, 371, 372, 384, 384, 413, 447, 470, 483, 492, 495, 496, 504, 505, 530, 541, 546, 547, 555, 581, 586, 600, 620, 637, 654, 707, 717]}, "(ζ, ζ, 0)": {"ζ = 0": [0, 0, 0, 132, 132, 165, 171, 171, 180, 305, 352, 352, 358, 358, 452, 452, 481, 482, 484, 484, 512, 523, 523, 532, 532, 562, 562, 568, 568, 613, 613, 616, 616, 655, 721, 725], "ζ = 1/3*": [115, 135, 136, 143, 152, 165, 168, 170, 182, 336, 363, 374, 392, 395, 407, 460, 465, 474, 488, 498, 499, 510, 518, 521, 531, 545, 549, 569, 576, 596, 600, 615, 625, 657, 708, 710], "ζ = 1/2": [117, 121, 130, 132, 151, 168, 173, 175, 180, 349, 371, 372, 384, 384, 413, 447, 470, 483, 492, 495, 496, 504, 505, 530, 541, 546, 547, 555, 581, 586, 600, 620, 637, 654, 707, 717]}, "(0, 0, ζ)": {"ζ = 0": [0, 0, 0, 132, 132, 165, 171, 171, 180, 305, 352, 352, 358, 358, 452, 452, 481, 482, 484, 484, 512, 523, 523, 532, 532, 562, 562, 568, 568, 613, 613, 616, 616, 655, 721, 725], "ζ = 3/4*": [52, 52, 74, 122, 122, 154, 173, 173, 181, 317, 346, 346, 363, 363, 437, 437, 465, 480, 485, 500, 500, 523, 523, 525, 558, 558, 568, 568, 574, 605, 605, 622, 622, 650, 711, 733], "ζ = 3/2": [86, 86, 104, 104, 120, 131, 175, 175, 182, 338, 340, 340, 369, 369, 425, 425, 425, 480, 488, 518, 518, 520, 520, 523, 547, 547, 572, 572, 601, 601, 601, 625, 625, 634, 711, 735]}}, "density_of_states": {"bin_width_cm-1": 40, "percent_of_modes": [0, 1, 5, 9, 10, 0, 0, 0, 5, 9, 2, 8, 15, 10, 10, 8, 3, 5, 1]}, "mean_frequency_cm-1": 424, "mean_frequency_by_element_cm-1": {"Ta": 151, "Be": 515}, "debye_temperature_of_the_mean_frequency_K": 814, "widest_gap_cm-1": 116, "branch_groups": [{"branches": 9, "range_cm-1": [0, 189], "kinetic_energy_percent": {"Ta": 97}}, {"branches": 25, "range_cm-1": [305, 661], "kinetic_energy_percent": {"Be": 99}}, {"branches": 2, "range_cm-1": [704, 735], "kinetic_energy_percent": {"Be": 100}}], "zero_point_energy_meV_per_atom": 78.9, "vibrational_free_energy_meV_per_atom": {"50 K": 79, "100 K": 78, "200 K": 72, "298 K": 59, "600 K": -12, "1000 K": -160}, "vibrational_entropy_J_per_K_mol_atoms": {"50 K": 0.7, "100 K": 3.1, "200 K": 9.0, "298 K": 15.0, "600 K": 29.3, "1000 K": 41.3}, "isochoric_heat_capacity_J_per_K_mol_atoms": {"50 K": 1.9, "100 K": 5.4, "200 K": 12.5, "298 K": 17.4, "600 K": 22.6, "1000 K": 24.1}, "isochoric_specific_heat_at_298_K_J_per_g_K": 0.335, "mean_on_site_force_constant_N_per_m": {"Ta": 275, "Be": 147}, "rms_displacement_along_one_axis_at_298_K_Å": {"Ta": 0.049, "Be": 0.073}, "rms_displacement_along_one_axis_at_0_K_Å": {"Ta": 0.026, "Be": 0.062}, "rms_displacement_by_axis_at_298_K_Å": {"Ta": {"c": 0.051, "perpendicular to c": 0.048}, "Be": {"c": 0.07, "perpendicular to c": 0.074}}}, "structure": {"cell": {"a": 4.546, "c": 20.87}, "sites": [["Ta", "3a", 0, 0, 0], ["Ta", "6c", 0, 0, 0.1401], ["Be", "3b", 0, 0, 0.5], ["Be", "6c", 0, 0, 0.3345], ["Be", "18h", 0.1635, 0.8365, 0.2521]], "relaxed_in": "r²SCAN", "starting_structure": "a calculated one from the Materials Project"}, "ground_state": {"method": "r²SCAN", "program": "dft", "energy_above_hull_meV_per_atom": 0, "magnetic_order": "none"}, "notes_on_the_results": {"notes": ["The zone's boundary is listed only where a wave doubles the cell. The softest mode there has 94% of its kinetic energy on Ta, and moves the atoms mostly perpendicular to c. Ta moves furthest."]}, "run_times": {"this_property": ["r²SCAN single point (12 atoms, 864 k-points): 11 s on 4 vCPUs (AMD EPYC).", "r²SCAN single point, 83 runs: from 10 s (12 atoms, 864 k-points) to 4.5 min (48 atoms, 216 k-points) on 16 vCPUs, summing to 91 min.", "phonopy, phonon spectrum and thermal properties from given force constants (12 atoms): 4 s on 4 vCPUs (Intel Xeon).", "phonopy, phonon density of states from given force constants (12 atoms): 2 s on 4 vCPUs (Intel Xeon).", "phonopy, phonon dispersion from given force constants (12 atoms): 1 s on 4 vCPUs (Intel Xeon).", "Together these used 24 vCPU-hours."]}}